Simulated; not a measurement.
{"formula": "Sr2Pd3Al4Ge", "space_group": "P-4m2", "property": "relaxed structure and formation energy", "method": {"name": "r²SCAN", "program": "dft", "known_error": "On alloys and other crystals with few anions or none in our tests, it missed measured formation enthalpies by 0.05 eV per atom and volumes by 1.5% on average. Its competing phases and elements may have used any of our builds. Put on one zero, their energies agreed within 0.13 meV per atom in nine of ten, but about one magnetic run in fifty ended in another state."}, "notes": ["A learned potential took the relaxation's first steps, and DFT finished it. No distortion of lower symmetry was looked for, except any that an order of spins or orbitals brings, so the crystal may be unstable against one.", "The hull is built from a list of measured and predicted phases of these elements, in the same method. Most of those were relaxed by a learned potential and then loosely by DFT, which in a few left the potential's cell as it was.", "In our tests the cohesive energies of 22 transition metals missed by 0.4 eV per atom on average, and a compound carries its elements' errors in proportion.", "The states at the Fermi level are averaged over about 0.1 eV.", "A label such as Pd1 counts that element's sites, in the structure's order.", "The formation energy is relative to fcc Sr (ferromagnetic in r²SCAN, unlike the real metal; the moments lower that metal by about 8 meV per Sr atom), fcc Pd (ferromagnetic in r²SCAN, unlike the real metal; the moments lower that metal by about 10 meV per Pd atom), fcc Al and diamond Ge.", "Our list of phases has no other structure of this formula, so none was compared."], "values": {"formation_energy_eV_per_atom": -0.674, "energy_above_hull_meV_per_atom": 114, "cohesive_energy_eV_per_atom": 4.09, "band_gap_eV": 0.0, "states_at_fermi_level_per_eV_per_atom": 0.51, "unenhanced_sommerfeld_coefficient_mJ_per_K2_per_mol_of_atoms": 1.19, "density_g_per_cm3": 5.53, "volume_Å3_per_atom": 20.26, "magnetic_order": "none", "dimensions_of_bonding": 3, "is_polar": false, "nearest_neighbours_Å": {"Pd–Al": 2.54, "Al–Ge": 2.6, "Sr–Al": 3.33}, "neighbours": {"Sr": "8 Al (4 at 3.33 and 4 at 3.45 Å), 6 Pd (2 at 3.38 and 4 at 3.41 Å) and 2 Ge at 3.38 Å", "Pd1": "4 Al at 2.60 Å, 4 Ge at 3.12 Å and 4 Sr at 3.38 Å [distorted cuboctahedron]", "Pd2": "5 Al (1 at 2.54 and 4 at 2.55 Å) and 4 Sr at 3.41 Å", "Al1 and Al2": "4 Pd at 2.55 Å, 4 Al at 3.12 Å and 4 Sr at 3.45 Å", "Al3": "3 Pd (1 at 2.54 and 2 at 2.60 Å), 2 Ge at 2.60 Å and 4 Sr at 3.33 Å", "Ge": "4 Al at 2.60 Å, 4 Pd at 3.12 Å and 4 Sr at 3.38 Å [distorted cuboctahedron]"}, "lowest_mixture_of_other_formulas": [{"formula": "PdAl", "space_group": "P2_13", "share_of_atoms": 0.533, "formation_energy_eV_per_atom": -0.926, "structure_is_from": "the Materials Project"}, {"formula": "Sr3Al2Ge2", "space_group": "Immm", "share_of_atoms": 0.233, "formation_energy_eV_per_atom": -0.602, "structure_is_from": "the Materials Project"}, {"formula": "SrPdAl2", "space_group": "Cmcm", "share_of_atoms": 0.133, "formation_energy_eV_per_atom": -0.665, "structure_is_by_analogy": true}, {"formula": "Sr2Ge", "space_group": "Pnma", "share_of_atoms": 0.1, "formation_energy_eV_per_atom": -0.649, "structure_is_from": "the Materials Project"}], "energy_above_that_mixture_meV_per_atom": 114}, "structure": {"cell": {"a": 4.41, "c": 10.416}, "sites": [["Sr", "2g", 0, 0.5, 0.2455], ["Pd", "1a", 0, 0, 0], ["Pd", "2g", 0, 0.5, 0.6231], ["Al", "1c", 0.5, 0.5, 0.5], ["Al", "1d", 0, 0, 0.5], ["Al", "2g", 0, 0.5, 0.8669], ["Ge", "1b", 0.5, 0.5, 0]], "relaxed_in": "r²SCAN", "before_relaxation": {"source": "a calculated one from the Alexandria database", "space_group": "P-4m2", "cell": {"a": 4.383, "c": 10.699}, "sites": [["Sr", "2g", 0, 0.5, 0.2482], ["Pd", "1a", 0, 0, 0], ["Pd", "2g", 0, 0.5, 0.6255], ["Al", "1c", 0.5, 0.5, 0.5], ["Al", "1d", 0, 0, 0.5], ["Al", "2g", 0, 0.5, 0.8657], ["Ge", "1b", 0.5, 0.5, 0]]}}, "notes_on_the_results": {"notes": ["No lower state came from starting with parallel spins."]}, "run_times": {"relaxation_and_ground_state": ["The learned potential PET-MAD, first guess at the structure, which DFT may not use (10 atoms): 9 s on 4 vCPUs (AMD EPYC).", "r²SCAN single point, 5 runs (10 atoms): from 17 s (192 k-points, light settings) to 35 s (432 k-points) on 4 vCPUs (Intel Xeon), summing to 2.4 min.", "r²SCAN relaxation (10 atoms, 196 k-points, 6 steps): 8 s on 16 vCPUs (AMD EPYC).", "r²SCAN single point with band energies (10 atoms, 256 k-points, bands at 115 k-points): 9 s on 16 vCPUs (AMD EPYC).", "Together these used 15 vCPU-minutes."]}}